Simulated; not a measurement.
{"formula": "Cs2LaPuSe4", "space_group": "P2/m", "property": "relaxed structure and formation energy", "method": {"name": "r²SCAN+rVV10", "program": "dft", "known_error": "On compounds of Pa to Cm in our tests, with or without rVV10, it missed over 50 measured formation enthalpies by 0.07 to 0.08 eV per atom and 147 volumes by 2.2% on average."}, "notes": ["A learned potential took the relaxation's first steps, and DFT finished it. No distortion of lower symmetry was looked for, except any that an order of spins or orbitals brings, so the crystal may be unstable against one.", "The values with spin–orbit coupling rest on a further run, with no atom moved and the spins started along c. All the others leave it out. With Pa to Cm we haven't tested the coupling's effect on the formation energy against measurement, and it can differ much between functionals and between programs.", "The hull is built from a list of measured and predicted phases of these elements, in the same method. Most of those were relaxed by a learned potential and then loosely by DFT, which in a few left the potential's cell as it was.", "In our tests the cohesive energies of Th to Cm missed by up to 1 eV per atom.", "The density takes Pu's mass number as 244.", "A label such as Cs1 counts that element's sites, in the structure's order.", "The formation energy is relative to bcc Cs, double hcp La, distorted δ-Pu (not its usual form, antiferromagnetic in r²SCAN+rVV10, unlike the real metal) and trigonal Se.", "Our list of phases has no other structure of this formula, so none was compared.", "A partly filled 5f shell has several states in r²SCAN, and a calculation can end in one that is up to 0.1 eV per atom above the lowest, with another gap and another ranking of the magnetic orders.", "The moments on plutonium are the spins alone, without the orbital moment, which opposes the spin and is usually as large or larger. The real moments on plutonium, and their order, may be quite different, or they may vanish. With five 5f electrons plutonium's real moment is about 1 μB at most, and with six it is zero, so a larger spin here doesn't mean a larger real moment.", "Plutonium has no stable isotope, so this crystal is radioactive.", "With spin–orbit coupling a gap in r²SCAN+rVV10 is usually too narrow, so it needn't be nearer the real one than the gap without.", "r²SCAN+rVV10 can choose the wrong magnetic order, or give one to a crystal that really has none."], "caution": "Some of these results are doubtful; see the notes after them.", "structure": {"cell": {"a": 7.591, "b": 4.413, "c": 8.681, "beta": 107.05}, "sites": [["Cs", "1a", 0, 0, 0], ["Cs", "1e", 0.5, 0.5, 0], ["La", "1f", 0, 0.5, 0.5], ["Pu", "1g", 0.5, 0, 0.5], ["Se", "2m", 0.2366, 0, 0.6923], ["Se", "2n", 0.2772, 0.5, 0.3112]], "relaxed_in": "r²SCAN+rVV10", "before_relaxation": {"source": "a calculated one from the Alexandria database", "space_group": "P2/m", "cell": {"a": 7.692, "b": 4.429, "c": 8.736, "beta": 107.05}, "sites": [["Cs", "1a", 0, 0, 0], ["Cs", "1e", 0.5, 0.5, 0], ["La", "1f", 0, 0.5, 0.5], ["Pu", "1g", 0.5, 0, 0.5], ["Se", "2m", 0.2359, 0, 0.69], ["Se", "2n", 0.2798, 0.5, 0.3151]]}}, "values": {"formation_energy_eV_per_atom": -1.959, "energy_above_hull_meV_per_atom": 4, "cohesive_energy_eV_per_atom": 4.5, "band_gap_eV": 0.73, "gap_is_direct": false, "least_direct_gap_eV": 0.8, "density_g_per_cm3": 5.76, "volume_Å3_per_atom": 34.76, "magnetic_order": "ferromagnetic", "kind_of_order_is_decided_in_this_method": false, "net_moment_μB_per_formula_unit": 5.0, "formation_energy_with_spin_orbit_eV_per_atom": -1.949, "band_gap_with_spin_orbit_eV": 0.62, "dimensions_of_bonding": 3, "is_polar": false, "nearest_neighbours_Å": {"Pu–Se": 2.96, "La–Se": 3.02, "Cs–Se": 3.58}, "neighbours": {"Cs1": "6 Se (2 at 3.63 and 4 at 3.64 Å) [CsSe₆ octahedron, angles 75 to 105°]", "Cs2": "6 Se (2 at 3.58 and 4 at 3.59 Å)", "La": "6 Se at 3.02 Å [LaSe₆ octahedron, angles 84 to 96°]", "Pu": "6 Se at 2.96 Å [PuSe₆ octahedron, angles 84 to 96°]", "Se1": "1 Pu at 2.96 Å, 2 La at 3.02 Å and 3 Cs (2 at 3.59 and 1 at 3.63 Å)", "Se2": "2 Pu at 2.96 Å, 1 La at 3.02 Å and 3 Cs (1 at 3.58 and 2 at 3.64 Å)"}, "lowest_mixture_of_other_formulas": [{"formula": "CsLaSe2", "space_group": "R-3m", "share_of_atoms": 0.5, "formation_energy_eV_per_atom": -2.095, "structure_is_by_analogy": true}, {"formula": "CsPuSe2", "space_group": "P6_3/mmc", "share_of_atoms": 0.5, "formation_energy_eV_per_atom": -1.832, "structure_is_from": "Alexandria"}], "energy_above_that_mixture_meV_per_atom": 4}, "notes_on_the_results": {"notes": ["Through its 6 Se, La shares edges with 2 La and 4 Pu. Through its 6 Se, Pu shares edges with 4 La and 2 Pu. That count leaves out Cs.", "The magnetic order is undecided, since the lowest states are too close to rank with confidence.", "The gap depends on the order: in r²SCAN+rVV10 and on the same k-points, another state, with opposed spins and no net moment, has a gap that is 0.06 eV wider.", "The band gap is indirect, from Γ to the zone-boundary point k = (0, 0.5, 0.5). Both edges of the gap belong to the majority spin. The least direct gap within one spin lies at the zone-boundary point k = (0.5, 0.5, −0.5). r²SCAN puts the filled 5f levels of plutonium too high and the empty ones too low, so the real gap may be much wider than r²SCAN's. Here k is in the reciprocal axes of the conventional cell."]}, "run_times": {"relaxation_and_ground_state": ["The learned potential PET-OMat, first guess at the structure, which DFT may not use (8 atoms): 8 s on 4 vCPUs (Intel Xeon).", "r²SCAN+rVV10 single point, 7 runs (8 atoms, spin-polarised): from 53 s (80 k-points, light settings) to 73 s (36 k-points) on 4 vCPUs (Intel Xeon), summing to 7.3 min.", "r²SCAN+rVV10 single point, 16 runs (spin-polarised): from 22 s (16 atoms, 40 k-points, light settings) to 3.9 min (32 atoms, 36 k-points) on 16 vCPUs, summing to 20 min.", "r²SCAN+rVV10 relaxation, 3 runs (spin-polarised): from 84 s (16 atoms, 48 k-points, 4 steps) to 6.0 min (32 atoms, 20 k-points, 4 steps) on 16 vCPUs, summing to 9.1 min.", "r²SCAN+rVV10 single point with band energies, 3 runs (8 atoms, spin-polarised): from 33 s (144 k-points, bands at 21 k-points) to 64 s (144 k-points, bands at 119 k-points) on 16 vCPUs, summing to 2.2 min.", "r²SCAN+rVV10+SOC single point with band energies, 2 runs (8 atoms, 48 k-points): 1.9 min (bands at 15 k-points) and 5.0 min (with a search for the band edges over many further k-points) on 16 vCPUs (Intel Xeon).", "Together these used 11 vCPU-hours."]}}